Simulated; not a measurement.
{"formula": "YFe2C2", "space_group": "Fddd", "property": "orbital make-up of the electronic states", "method": {"name": "r²SCAN, with Löwdin's projections of the states", "program": "our DFT code", "known_error": "In our tests on 61 crystals, our DFT code and VASP agreed within 0.05 eV on a centre and 1 point on a share nine times in ten, but another choice of orbitals often changes a share by 10 to 60% of itself, and typically moves a centre by 0.1 eV, or by 0.3 for an early metal's d and 0.7 for a metal's p."}, "notes": ["Our DFT code projects the states on free atoms' orbitals, made orthogonal by Löwdin's method, and our own script averages over energy, so counts and shares are approximate.", "A shell's centre is the mean energy of the middle 80% of its filled states, over all its element's atoms, and its marks are the means around their 10% and 90% points. Its count includes its share of the bonds, so a formally empty shell has one too.", "Energies are from the Fermi level, and states are counted down to −12 eV, or −17 for Y 4d and C 2p. A shell may have gaps between its marks, so its centre is a mean and needn't be a level. Weight in a distant band can pull a mark far out, and the centre too.", "Densities of states are of both spins, and are converged to about 5%, except beside narrow peaks and in dips. Those at the Fermi level are averaged over about 0.1 eV, so beside a steep edge they take in its tail.", "The rest of the states lies in shells that aren't named, such as most elements' outer s, or in no orbital, as between the atoms. Most metals' empty p shells aren't projected on, so their neighbours' counts and shares take in part of that weight.", "The d shell of Y is wide enough to take in part of the neighbours' states, so its weight in the filled states and at the Fermi level can be too high.", "The remaining notes are on the crystal's structure and ground state.", "r²SCAN puts the magnetic metals Cr, Fe and Co too low in energy beside many of their compounds, so one that has been made can seem unstable, most of all where that element is among its competing phases."], "structure": {"origin_choice": 2, "cell": {"a": 5.907, "b": 8.37, "c": 8.938}, "sites": [["Y", "8a", 0.125, 0.125, 0.125], ["Fe", "16g", 0.125, 0.125, 0.4911], ["C", "16f", 0.125, 0.4381, 0.125]], "relaxed_in": "r²SCAN", "starting_structure": "a calculated one from the Alexandria database"}, "values": {"filled_shells": {"Y 4d": {"electrons_per_atom": 2.1, "centre_eV": null, "lower_mark_eV": null, "upper_mark_eV": -0.7}, "Fe 3d": {"electrons_per_atom": 6.8, "centre_eV": -2.58, "lower_mark_eV": -5.5, "upper_mark_eV": -0.8}, "C 2p": {"electrons_per_atom": 3.3, "centre_eV": -4.95, "lower_mark_eV": -6.4, "upper_mark_eV": -3.2}}, "states_at_the_fermi_level_per_eV_per_atom": 0.61, "mean_states_per_eV_per_atom_in_ranges_from_the_fermi_level": {"−1.5 to 0 eV": 0.74, "−0.3 to 0 eV": 0.52, "0 to 0.3 eV": 0.73, "0 to 1.5 eV": 0.58}, "shares_at_the_fermi_level_percent": {"Fe 3d": 65, "Y 4d": 19, "C 2p": 11, "the rest": 5}, "states_at_the_fermi_level_per_eV_per_atom_of_its_element": {"Y 4d": 0.56, "Fe 3d": 0.99, "C 2p": 0.17}}, "ground_state": {"method": "r²SCAN", "program": "our DFT code", "energy_above_hull_meV_per_atom": 121, "magnetic_order": "none"}, "notes_on_the_results": {"notes": ["Part of Y 4d lies far down, among the s bands, which pull its lower mark down to −10.7 eV, and can pull its centre too, which comes out at −3.80 eV, so neither is given as a value.", "Within 1.5 eV of the Fermi level the density of states, per eV and atom and averaged over about 0.1 eV, is highest (1.42) at −1.25 eV. It stays above half of that from −2.18 to −0.93 eV, which reaches beyond those 1.5 eV. Within 1.5 eV of the Fermi level it is lowest (0.32) at −0.50 eV."]}, "run_times": {"this_property": ["Our DFT code, r²SCAN single point with density of states (10 atoms, 9×9×9 k-mesh, 16×16×16 k-mesh for the density of states): 26 s on 16 vCPUs (AMD EPYC)."]}}